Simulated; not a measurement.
{"material": "amorphous Al₂Zr₂O₇ on 3C-SiC", "family": "amorphous insulators on silicon, germanium and other cubic channels", "design": {"channel": "3C-SiC", "host": "Al", "guest": "Zr", "share": 0.5, "nitrogen": 0}, "what": "one periodic stack of amorphous Al₂Zr₂O₇ and 3C-SiC(001), with two interfaces", "formula": "Al16Zr16C60O76Si70", "method": "A stack is periodic, with two abrupt interfaces on 3C-SiC(001), and has no native oxide, interlayer, hydrogen or fixed charge. Both of the channel's faces end in Si. The insulator has just enough extra anions to take the electrons of the faces' cut bonds. The insulator was melted and quenched between the faces by the learned potential PET-MAD, with every mass set to 25 u, under restraints that keep the channel whole, its back bonds free of anions, the anions apart and the film unpolarised. Then r²SCAN relaxed it for up to about eight steps at one k-point, with the channel's inner planes held, and lined up the two sides by the potentials at their atoms. The insulator's edges are medians over 6 cells of the glass alone, which PET-MAD quenched and r²SCAN relaxed. They are from PBE0 with 1/ε∞ of exact exchange, in one snapshot of PET-MAD's zero-point and 300 K vibrations. The channel's edges are HSE06's at r²SCAN's lattice, with the valence edge raised as spin–orbit coupling raises r²SCAN's. The code is our DFT code, but for the channel's lattice and spin–orbit shift and the glass's ε∞, which are VASP's.", "check_against_measurements": {"summary": "This method failed its check, against internal photoemission from one group on 12 channels and photoemission from seven groups on silicon. Between channels, a change in the insulator's conduction edge over the channel's valence edge was 0.68 eV off (root mean square), where 0.5 was allowed and predicting no change gives 0.70. A change of insulator was 0.69 eV off for electrons, against 0.64, and 0.87 for holes, against 0.92. Without silica, both were about twice as far off as predicting no change. Against internal photoemission, the conduction edges of insulators other than silica lay 0.5 eV too low on silicon, on average, and 0.5 eV too high on germanium. Barriers for holes were 0.7 eV too high on average, and Al₂O₃'s and HfO₂'s on silicon 0.9 to 2.3 eV too high. Nine of the alloy channels weren't compared, SiGe among them. The channel's gap, which the barrier for electrons subtracts, is unchecked, as are the density, the permittivity and the bonds.", "properties": {}}, "caveats": ["The potential feels no long-range field, and it sets where the ions near the interface end up, and so the interface's dipole. Melting eight pairs again in r²SCAN moved their mean barriers by up to 0.7 eV, and the standard errors leave that out.", "A stack has a gap if r²SCAN gives it over 0.3 eV at its one k-point. The others are averaged in, and the mean is unsound if they are the majority.", "By our own rule, a cell is partly crystallised if its cations' strongest Bragg peak is over half a perfect crystal's. Glassy ones have 0.15 to 0.4 of it, and some lie between.", "The hybrid's gaps of these glasses can miss those of real films by about 2 eV either way. Silica's is 9.9 eV against a measured 8.9 (Afanas'ev and Stesmans, 2000)."], "this_stack": {"electron_barrier_ev": 2.1, "hole_barrier_ev": 2.013, "r2scan_gap_at_one_k_point_ev": 2.632}, "mean_of_all_stacks": {"electron_barrier_ev": 2.325, "hole_barrier_ev": 1.788, "percent_with_a_gap": 100.0}, "partly_crystallised": false, "strongest_bragg_peak_of_the_cations": 0.239, "mean_atom_of_the_channel_faces": {"bonds_to_insulator_anions": 2.05, "bonds_to_insulator_cations": 0.05, "bonds_along_the_face": 0.0, "share_with_under_four_bonds": 0.0}, "largest_force_left_ev_angstrom": 0.332, "quench_ps": 14.1, "structure_from_learned_potential": {"lattice_angstrom": [[8.708, 4.354, 0.0], [-4.354, 8.708, 0.0], [0.0, 0.0, 30.025]], "sites_fractional": [["Si", 0.9888, 0.9967, 0.4302], ["Si", 0.2673, 0.1032, 0.4419], ["Si", 0.1942, 0.4011, 0.4324], ["Si", 0.4952, 0.4806, 0.446], ["Si", 0.435, 0.7906, 0.4394], ["Si", 0.713, 0.9034, 0.4287], ["Si", 0.6241, 0.1941, 0.4362], ["Si", 0.9103, 0.3052, 0.4311], ["Si", 0.7998, 0.6043, 0.4275], ["Si", 0.0771, 0.7022, 0.4385], ["C", 0.2453, 0.2467, 0.3991], ["C", 0.3502, 0.9486, 0.4068], ["C", 0.4569, 0.6426, 0.401], ["C", 0.5504, 0.3425, 0.4035], ["C", 0.6554, 0.0528, 0.3967], ["C", 0.7517, 0.7529, 0.3941], ["C", 0.8502, 0.4504, 0.3962], ["C", 0.9486, 0.1516, 0.3964], ["C", 0.0459, 0.8468, 0.3977], ["C", 0.1455, 0.557, 0.4002], ["Si", 0.1007, 0.1992, 0.3614], ["Si", 0.2022, 0.8978, 0.3647], ["Si", 0.3021, 0.6021, 0.3647], ["Si", 0.3998, 0.2974, 0.3644], ["Si", 0.4972, 0.0011, 0.3643], ["Si", 0.5971, 0.6972, 0.3618], ["Si", 0.696, 0.3982, 0.3629], ["Si", 0.8012, 0.1021, 0.3603], ["Si", 0.9021, 0.8002, 0.36], ["Si", 0.0019, 0.5024, 0.3615], ["C", 0.15, 0.05, 0.3263], ["C", 0.45, 0.15, 0.3263], ["C", 0.35, 0.45, 0.3263], ["C", 0.65, 0.55, 0.3263], ["C", 0.55, 0.85, 0.3263], ["C", 0.85, 0.95, 0.3263], ["C", 0.75, 0.25, 0.3263], ["C", 0.05, 0.35, 0.3263], ["C", 0.95, 0.65, 0.3263], ["C", 0.25, 0.75, 0.3263], ["Si", 0.0, 0.0, 0.29], ["Si", 0.3, 0.1, 0.29], ["Si", 0.2, 0.4, 0.29], ["Si", 0.5, 0.5, 0.29], ["Si", 0.4, 0.8, 0.29], ["Si", 0.7, 0.9, 0.29], ["Si", 0.6, 0.2, 0.29], ["Si", 0.9, 0.3, 0.29], ["Si", 0.8, 0.6, 0.29], ["Si", 0.1, 0.7, 0.29], ["C", 0.25, 0.25, 0.2538], ["C", 0.35, 0.95, 0.2538], ["C", 0.45, 0.65, 0.2538], ["C", 0.55, 0.35, 0.2538], ["C", 0.65, 0.05, 0.2538], ["C", 0.75, 0.75, 0.2538], ["C", 0.85, 0.45, 0.2538], ["C", 0.95, 0.15, 0.2538], ["C", 0.05, 0.85, 0.2538], ["C", 0.15, 0.55, 0.2538], ["Si", 0.1, 0.2, 0.2175], ["Si", 0.2, 0.9, 0.2175], ["Si", 0.3, 0.6, 0.2175], ["Si", 0.4, 0.3, 0.2175], ["Si", 0.5, 1.0, 0.2175], ["Si", 0.6, 0.7, 0.2175], ["Si", 0.7, 0.4, 0.2175], ["Si", 0.8, 0.1, 0.2175], ["Si", 0.9, 0.8, 0.2175], ["Si", 1.0, 0.5, 0.2175], ["C", 0.15, 0.05, 0.1813], ["C", 0.45, 0.15, 0.1813], ["C", 0.35, 0.45, 0.1813], ["C", 0.65, 0.55, 0.1813], ["C", 0.55, 0.85, 0.1813], ["C", 0.85, 0.95, 0.1813], ["C", 0.75, 0.25, 0.1813], ["C", 0.05, 0.35, 0.1813], ["C", 0.95, 0.65, 0.1813], ["C", 0.25, 0.75, 0.1813], ["Si", 0.0, 0.0, 0.145], ["Si", 0.3, 0.1, 0.145], ["Si", 0.2, 0.4, 0.145], ["Si", 0.5, 0.5, 0.145], ["Si", 0.4, 0.8, 0.145], ["Si", 0.7, 0.9, 0.145], ["Si", 0.6, 0.2, 0.145], ["Si", 0.9, 0.3, 0.145], ["Si", 0.8, 0.6, 0.145], ["Si", 0.1, 0.7, 0.145], ["C", 0.25, 0.25, 0.1088], ["C", 0.35, 0.95, 0.1088], ["C", 0.45, 0.65, 0.1088], ["C", 0.55, 0.35, 0.1088], ["C", 0.65, 0.05, 0.1088], ["C", 0.75, 0.75, 0.1088], ["C", 0.85, 0.45, 0.1088], ["C", 0.95, 0.15, 0.1088], ["C", 0.05, 0.85, 0.1088], ["C", 0.15, 0.55, 0.1088], ["Si", 0.1018, 0.2052, 0.0712], ["Si", 0.1979, 0.9054, 0.0746], ["Si", 0.298, 0.5994, 0.0716], ["Si", 0.3979, 0.2998, 0.0686], ["Si", 0.5005, 0.9989, 0.0737], ["Si", 0.6002, 0.6966, 0.0735], ["Si", 0.6951, 0.397, 0.0708], ["Si", 0.7986, 0.1001, 0.0723], ["Si", 0.899, 0.8016, 0.0741], ["Si", 0.9996, 0.5018, 0.0726], ["C", 0.1493, 0.0516, 0.0368], ["C", 0.4484, 0.1416, 0.0351], ["C", 0.3432, 0.4542, 0.0276], ["C", 0.6445, 0.5489, 0.0348], ["C", 0.5526, 0.8467, 0.0391], ["C", 0.8516, 0.9485, 0.0374], ["C", 0.7431, 0.2455, 0.033], ["C", 0.0491, 0.3582, 0.033], ["C", 0.9465, 0.6536, 0.0377], ["C", 0.2456, 0.7567, 0.0396], ["Si", 0.997, 0.0095, 0.0018], ["Si", 0.3015, 0.0792, 0.999], ["Si", 0.1744, 0.4379, 0.99], ["Si", 0.4945, 0.5297, 0.9936], ["Si", 0.3978, 0.8058, 0.006], ["Si", 0.7054, 0.8828, 0.0032], ["Si", 0.6002, 0.1616, 0.9966], ["Si", 0.8957, 0.3017, 1.0], ["Si", 0.7987, 0.5955, 0.0017], ["Si", 0.0912, 0.7275, 0.0056], ["O", 0.8624, 0.3523, 0.7928], ["Al", 0.5556, 0.9103, 0.6653], ["O", 0.3722, 0.8718, 0.6606], ["Zr", 0.6142, 0.5716, 0.7157], ["O", 0.3295, 0.4491, 0.459], ["O", 0.3044, 0.2584, 0.8726], ["O", 0.0345, 0.5356, 0.5846], ["Al", 0.922, 0.3968, 0.5736], ["O", 0.5999, 0.7077, 0.6633], ["O", 0.2664, 0.6254, 0.8704], ["O", 0.6642, 0.5768, 0.4577], ["O", 0.1025, 0.0346, 0.666], ["O", 0.4377, 0.2109, 0.7917], ["O", 0.03, 0.3484, 0.7014], ["Al", 0.2803, 0.7842, 0.5212], ["O", 0.5405, 0.4088, 0.7501], ["O", 0.9887, 0.5353, 0.8565], ["O", 0.7853, 0.6434, 0.589], ["Zr", 0.759, 0.9821, 0.7528], ["O", 0.5331, 0.5568, 0.5831], ["O", 0.7651, 0.4134, 0.7059], ["O", 0.8339, 0.8822, 0.6934], ["O", 0.3238, 0.0607, 0.724], ["Al", 0.839, 0.2823, 0.7395], ["O", 0.2863, 0.3191, 0.7127], ["O", 0.5708, 0.1392, 0.4848], ["Al", 0.2726, 0.2448, 0.814], ["O", 0.754, 0.7411, 0.9754], ["O", 0.7684, 0.0951, 0.5371], ["Zr", 0.6233, 0.3081, 0.8071], ["O", 0.562, 0.9024, 0.7277], ["O", 0.308, 0.1044, 0.6045], ["O", 0.3026, 0.3871, 0.5766], ["O", 0.9487, 0.154, 0.9751], ["O", 0.8421, 0.0901, 0.6209], ["O", 0.5419, 0.4791, 0.9453], ["O", 0.5783, 0.8701, 0.4588], ["Zr", 0.476, 0.2221, 0.716], ["Al", 0.6827, 0.2167, 0.6297], ["O", 0.5476, 0.412, 0.4981], ["O", 0.2047, 0.4168, 0.8014], ["O", 0.389, 0.614, 0.7346], ["O", 0.662, 0.0171, 0.9747], ["Al", 0.9318, 0.9754, 0.6556], ["O", 0.3533, 0.9351, 0.9761], ["O", 0.1522, 0.3888, 0.9388], ["O", 0.8295, 0.3539, 0.6229], ["O", 0.676, 0.1852, 0.75], ["Al", 0.9025, 0.4322, 0.6701], ["Zr", 0.4883, 0.3372, 0.9008], ["O", 0.24, 0.5466, 0.6497], ["Zr", 0.2245, 0.1783, 0.5509], ["Zr", 0.991, 0.0107, 0.8334], ["O", 0.4351, 0.6773, 0.9755], ["Al", 0.6224, 0.7113, 0.6056], ["O", 0.1618, 0.7565, 0.7155], ["O", 0.6428, 0.7714, 0.5341], ["O", 0.772, 0.2585, 0.4595], ["O", 0.3712, 0.9384, 0.5361], ["Zr", 0.5782, 0.9587, 0.5379], ["O", 0.595, 0.097, 0.6672], ["O", 0.0455, 0.146, 0.8791], ["Al", 0.1668, 0.2279, 0.9114], ["O", 0.0338, 0.8379, 0.8685], ["O", 0.0902, 0.0131, 0.5611], ["O", 0.1385, 0.1374, 0.7904], ["O", 0.7933, 0.404, 0.5333], ["O", 0.0207, 0.2549, 0.5591], ["O", 0.4023, 0.7103, 0.4856], ["O", 0.2492, 0.1623, 0.9577], ["O", 0.3552, 0.7861, 0.7982], ["O", 0.0355, 0.5627, 0.7586], ["Al", 0.9256, 0.0952, 0.5672], ["O", 0.9143, 0.1235, 0.7255], ["O", 0.045, 0.8635, 0.9751], ["O", 0.944, 0.6058, 0.6684], ["O", 0.8494, 0.4518, 0.9748], ["O", 0.246, 0.7179, 0.5745], ["Zr", 0.9498, 0.7316, 0.7309], ["O", 0.7948, 0.04, 0.8165], ["Zr", 0.1364, 0.1623, 0.7199], ["Zr", 0.221, 0.9213, 0.6178], ["O", 0.0496, 0.352, 0.4589], ["O", 0.5067, 0.4697, 0.8391], ["O", 0.9525, 0.8868, 0.7732], ["O", 0.1479, 0.7617, 0.4823], ["O", 0.749, 0.6724, 0.7497], ["Zr", 0.355, 0.5849, 0.8131], ["O", 0.0059, 0.8389, 0.6211], ["O", 0.8494, 0.9484, 0.4575], ["O", 0.1176, 0.0434, 0.4601], ["O", 0.6354, 0.2512, 0.8688], ["O", 0.588, 0.2534, 0.5763], ["Zr", 0.2051, 0.5231, 0.7113], ["O", 0.5934, 0.8957, 0.6046], ["O", 0.5353, 0.346, 0.6548], ["O", 0.131, 0.6055, 0.9703], ["Al", 0.0114, 0.4556, 0.8053], ["Zr", 0.6621, 0.5668, 0.5284], ["Al", 0.218, 0.5452, 0.5926], ["O", 0.9286, 0.645, 0.4591], ["Al", 0.9441, 0.6736, 0.6138], ["O", 0.3082, 0.176, 0.4886], ["Zr", 0.3458, 0.8459, 0.7352], ["Al", 0.4744, 0.386, 0.6002], ["O", 0.5326, 0.2242, 0.9534], ["Zr", 0.0865, 0.6601, 0.8936], ["Al", 0.675, 0.2572, 0.5211]]}, "structure_after_r2scan": {"lattice_angstrom": [[8.708, 4.354, 0.0], [-4.354, 8.708, 0.0], [0.0, 0.0, 30.025]], "sites_fractional": [["Si", 0.9909, 0.9978, 0.4303], ["Si", 0.2708, 0.0998, 0.4405], ["Si", 0.197, 0.4011, 0.4327], ["Si", 0.4985, 0.4799, 0.4472], ["Si", 0.4377, 0.7904, 0.4391], ["Si", 0.7149, 0.9037, 0.4285], ["Si", 0.627, 0.1932, 0.4378], ["Si", 0.9134, 0.3056, 0.4309], ["Si", 0.8041, 0.6053, 0.4272], ["Si", 0.0812, 0.7023, 0.4388], ["C", 0.2466, 0.2465, 0.3992], ["C", 0.3514, 0.9472, 0.4064], ["C", 0.4582, 0.6422, 0.4011], ["C", 0.552, 0.3412, 0.4046], ["C", 0.6561, 0.0533, 0.3971], ["C", 0.7534, 0.7531, 0.3941], ["C", 0.8523, 0.4505, 0.3963], ["C", 0.9501, 0.1519, 0.3963], ["C", 0.0475, 0.8471, 0.3981], ["C", 0.1476, 0.5568, 0.4004], ["Si", 0.1016, 0.1995, 0.3614], ["Si", 0.2027, 0.8978, 0.3646], ["Si", 0.3034, 0.6022, 0.3647], ["Si", 0.401, 0.2974, 0.3648], ["Si", 0.4985, 0.001, 0.3643], ["Si", 0.5982, 0.6974, 0.362], ["Si", 0.6972, 0.3978, 0.3634], ["Si", 0.8017, 0.1027, 0.3606], ["Si", 0.9034, 0.8006, 0.3602], ["Si", 0.0033, 0.5028, 0.3617], ["C", 0.15, 0.05, 0.3263], ["C", 0.45, 0.15, 0.3263], ["C", 0.35, 0.45, 0.3263], ["C", 0.65, 0.55, 0.3263], ["C", 0.55, 0.85, 0.3263], ["C", 0.85, 0.95, 0.3263], ["C", 0.75, 0.25, 0.3263], ["C", 0.05, 0.35, 0.3263], ["C", 0.95, 0.65, 0.3263], ["C", 0.25, 0.75, 0.3263], ["Si", 0.0, 0.0, 0.29], ["Si", 0.3, 0.1, 0.29], ["Si", 0.2, 0.4, 0.29], ["Si", 0.5, 0.5, 0.29], ["Si", 0.4, 0.8, 0.29], ["Si", 0.7, 0.9, 0.29], ["Si", 0.6, 0.2, 0.29], ["Si", 0.9, 0.3, 0.29], ["Si", 0.8, 0.6, 0.29], ["Si", 0.1, 0.7, 0.29], ["C", 0.25, 0.25, 0.2538], ["C", 0.35, 0.95, 0.2538], ["C", 0.45, 0.65, 0.2538], ["C", 0.55, 0.35, 0.2538], ["C", 0.65, 0.05, 0.2538], ["C", 0.75, 0.75, 0.2538], ["C", 0.85, 0.45, 0.2538], ["C", 0.95, 0.15, 0.2538], ["C", 0.05, 0.85, 0.2538], ["C", 0.15, 0.55, 0.2538], ["Si", 0.1, 0.2, 0.2175], ["Si", 0.2, 0.9, 0.2175], ["Si", 0.3, 0.6, 0.2175], ["Si", 0.4, 0.3, 0.2175], ["Si", 0.5, 1.0, 0.2175], ["Si", 0.6, 0.7, 0.2175], ["Si", 0.7, 0.4, 0.2175], ["Si", 0.8, 0.1, 0.2175], ["Si", 0.9, 0.8, 0.2175], ["Si", 1.0, 0.5, 0.2175], ["C", 0.15, 0.05, 0.1813], ["C", 0.45, 0.15, 0.1813], ["C", 0.35, 0.45, 0.1813], ["C", 0.65, 0.55, 0.1813], ["C", 0.55, 0.85, 0.1813], ["C", 0.85, 0.95, 0.1813], ["C", 0.75, 0.25, 0.1813], ["C", 0.05, 0.35, 0.1813], ["C", 0.95, 0.65, 0.1813], ["C", 0.25, 0.75, 0.1813], ["Si", 0.0, 0.0, 0.145], ["Si", 0.3, 0.1, 0.145], ["Si", 0.2, 0.4, 0.145], ["Si", 0.5, 0.5, 0.145], ["Si", 0.4, 0.8, 0.145], ["Si", 0.7, 0.9, 0.145], ["Si", 0.6, 0.2, 0.145], ["Si", 0.9, 0.3, 0.145], ["Si", 0.8, 0.6, 0.145], ["Si", 0.1, 0.7, 0.145], ["C", 0.25, 0.25, 0.1088], ["C", 0.35, 0.95, 0.1088], ["C", 0.45, 0.65, 0.1088], ["C", 0.55, 0.35, 0.1088], ["C", 0.65, 0.05, 0.1088], ["C", 0.75, 0.75, 0.1088], ["C", 0.85, 0.45, 0.1088], ["C", 0.95, 0.15, 0.1088], ["C", 0.05, 0.85, 0.1088], ["C", 0.15, 0.55, 0.1088], ["Si", 0.1019, 0.2046, 0.0715], ["Si", 0.1981, 0.9041, 0.0746], ["Si", 0.2983, 0.5996, 0.0711], ["Si", 0.3992, 0.3002, 0.069], ["Si", 0.5011, 0.9983, 0.0739], ["Si", 0.5999, 0.6971, 0.0733], ["Si", 0.6956, 0.3977, 0.0709], ["Si", 0.7988, 0.0998, 0.0724], ["Si", 0.8995, 0.801, 0.0739], ["Si", 0.0004, 0.5016, 0.0722], ["C", 0.1495, 0.0511, 0.0377], ["C", 0.4509, 0.142, 0.0364], ["C", 0.3454, 0.4528, 0.0274], ["C", 0.6452, 0.5494, 0.035], ["C", 0.5519, 0.8472, 0.039], ["C", 0.8513, 0.9484, 0.0378], ["C", 0.744, 0.2459, 0.0337], ["C", 0.0508, 0.3567, 0.0329], ["C", 0.9477, 0.6531, 0.0374], ["C", 0.2461, 0.7568, 0.0393], ["Si", 0.9975, 0.0081, 0.0028], ["Si", 0.3032, 0.0826, 0.0019], ["Si", 0.1792, 0.4288, 0.9899], ["Si", 0.4962, 0.5309, 0.9938], ["Si", 0.3972, 0.8082, 0.0056], ["Si", 0.7054, 0.8834, 0.0036], ["Si", 0.6018, 0.1624, 0.9978], ["Si", 0.8962, 0.3012, 0.0006], ["Si", 0.7994, 0.5963, 0.0018], ["Si", 0.0925, 0.7255, 0.005], ["O", 0.8875, 0.3243, 0.7903], ["Al", 0.5805, 0.9133, 0.6638], ["O", 0.3994, 0.8645, 0.6595], ["Zr", 0.6253, 0.512, 0.7055], ["O", 0.3319, 0.4475, 0.46], ["O", 0.3269, 0.2476, 0.8763], ["O", 0.0562, 0.5212, 0.5801], ["Al", 0.9467, 0.3828, 0.5669], ["O", 0.6114, 0.6943, 0.6667], ["O", 0.3034, 0.578, 0.8702], ["O", 0.6681, 0.576, 0.457], ["O", 0.1358, 0.9977, 0.6694], ["O", 0.471, 0.1768, 0.8], ["O", 0.0781, 0.3085, 0.6942], ["Al", 0.2907, 0.78, 0.5213], ["O", 0.58, 0.3569, 0.7482], ["O", 0.0215, 0.4957, 0.8534], ["O", 0.8008, 0.6338, 0.591], ["Zr", 0.802, 0.9438, 0.7572], ["O", 0.544, 0.5673, 0.5795], ["O", 0.7946, 0.3293, 0.6947], ["O", 0.8688, 0.8512, 0.6955], ["O", 0.34, 0.0064, 0.7338], ["Al", 0.8567, 0.2364, 0.7401], ["O", 0.3275, 0.2671, 0.716], ["O", 0.5855, 0.1372, 0.4882], ["Al", 0.3012, 0.2129, 0.8182], ["O", 0.7534, 0.7418, 0.9762], ["O", 0.7857, 0.0899, 0.5407], ["Zr", 0.6633, 0.29, 0.8102], ["O", 0.5947, 0.9138, 0.726], ["O", 0.3228, 0.0975, 0.6059], ["O", 0.3248, 0.3775, 0.5718], ["O", 0.9498, 0.1532, 0.9764], ["O", 0.8851, 0.0632, 0.624], ["O", 0.5482, 0.4822, 0.9455], ["O", 0.5797, 0.8725, 0.4587], ["Zr", 0.5038, 0.1476, 0.73], ["Al", 0.6967, 0.2445, 0.6356], ["O", 0.5527, 0.4183, 0.4998], ["O", 0.2353, 0.3802, 0.8004], ["O", 0.4213, 0.5645, 0.7308], ["O", 0.6619, 0.0183, 0.9757], ["Al", 0.9661, 0.9405, 0.6562], ["O", 0.3516, 0.9409, 0.9766], ["O", 0.1522, 0.3913, 0.9361], ["O", 0.8597, 0.3351, 0.6159], ["O", 0.7096, 0.1409, 0.7588], ["Al", 0.941, 0.384, 0.6656], ["Zr", 0.5112, 0.3377, 0.9008], ["O", 0.2693, 0.5112, 0.6462], ["Zr", 0.2471, 0.1627, 0.55], ["Zr", 0.0353, 0.9703, 0.8384], ["O", 0.4353, 0.6784, 0.9756], ["Al", 0.6409, 0.6994, 0.6095], ["O", 0.1922, 0.7083, 0.7133], ["O", 0.678, 0.7735, 0.53], ["O", 0.7768, 0.2575, 0.4598], ["O", 0.3856, 0.9303, 0.5405], ["Zr", 0.6002, 0.9525, 0.5375], ["O", 0.608, 0.1066, 0.6665], ["O", 0.081, 0.1102, 0.8839], ["Al", 0.1844, 0.2222, 0.9134], ["O", 0.0776, 0.7945, 0.8722], ["O", 0.1121, 0.9962, 0.5623], ["O", 0.1683, 0.1046, 0.7955], ["O", 0.8098, 0.4016, 0.5304], ["O", 0.0433, 0.2379, 0.5551], ["O", 0.4124, 0.7097, 0.4859], ["O", 0.2552, 0.1878, 0.9651], ["O", 0.3836, 0.7453, 0.7932], ["O", 0.0687, 0.514, 0.7539], ["Al", 0.9473, 0.0811, 0.5694], ["O", 0.9516, 0.0873, 0.7316], ["O", 0.0458, 0.864, 0.9766], ["O", 0.97, 0.5613, 0.6659], ["O", 0.8502, 0.4513, 0.9755], ["O", 0.2658, 0.7061, 0.5743], ["Zr", 0.9688, 0.6816, 0.7288], ["O", 0.8438, 0.0014, 0.8211], ["Zr", 0.1672, 0.1231, 0.7224], ["Zr", 0.2471, 0.9066, 0.615], ["O", 0.052, 0.3523, 0.459], ["O", 0.5429, 0.452, 0.8357], ["O", 0.9745, 0.8257, 0.7761], ["O", 0.1572, 0.758, 0.4825], ["O", 0.7791, 0.6001, 0.7391], ["Zr", 0.3815, 0.5511, 0.8105], ["O", 0.0384, 0.8059, 0.6226], ["O", 0.851, 0.9498, 0.4573], ["O", 0.1204, 0.0443, 0.4601], ["O", 0.6679, 0.2481, 0.8731], ["O", 0.6079, 0.2575, 0.5776], ["Zr", 0.236, 0.4714, 0.7071], ["O", 0.6187, 0.8836, 0.6049], ["O", 0.5767, 0.3886, 0.6488], ["O", 0.136, 0.5996, 0.9712], ["Al", 0.0441, 0.418, 0.8025], ["Zr", 0.6801, 0.5689, 0.5265], ["Al", 0.2382, 0.5313, 0.5894], ["O", 0.9322, 0.6459, 0.4594], ["Al", 0.9644, 0.6469, 0.6135], ["O", 0.3248, 0.1615, 0.4871], ["Zr", 0.371, 0.7937, 0.7284], ["Al", 0.4946, 0.3939, 0.5948], ["O", 0.5369, 0.2284, 0.9546], ["Zr", 0.1216, 0.6089, 0.8944], ["Al", 0.695, 0.2506, 0.523]]}, "definitions": "The barrier for holes is the channel's valence edge less the insulator's, and that for electrons is the insulator's conduction edge less the channel's. By our own rule, the glass's valence edge passes over one filled level for every 20 anions, which in oxides usually puts it 0.2 to 0.7 eV under the highest, and with nitrogen can put it further. Its conduction edge passes over up to as many empty levels that are spread over fewer than ten atoms.", "run_times": ["r²SCAN and HSE06 on the channel's crystal in our DFT code (8 atoms): 9 s on 16 vCPUs (AMD EPYC).", "melt, quench and vibrations of the glass with PET-MAD, 6 runs (110 atoms): 1,083 to 4,447 s each on 4 vCPUs (AMD EPYC, Intel Xeon).", "r²SCAN relaxation of the glass in our DFT code, 6 runs (110 atoms): 102 to 348 s each on 16 vCPUs (AMD EPYC, Intel Xeon).", "levels of the glass in our DFT code, once with HSE06 and twice with dielectric-dependent PBE0, 6 runs (110 atoms): 188 to 1,112 s each on 16 vCPUs (AMD EPYC, Intel Xeon).", "melt and quench of the insulator on the channel with PET-MAD, 10 runs (238 atoms): 722 to 1,669 s each on 16 vCPUs (AMD EPYC, Intel Xeon).", "r²SCAN relaxation of the stack in our DFT code, 10 runs (238 atoms): 78 to 240 s each on 16 vCPUs (AMD EPYC, Intel Xeon)."]}